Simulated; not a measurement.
{"formula": "Pt2MnAl", "space_group": "P4/mmm", "property": "relaxed structure and formation energy", "method": {"name": "r²SCAN", "program": "our DFT code", "known_error": "On magnetic metals in our tests, it missed measured formation enthalpies by 0.08 eV per atom and volumes by 2% on average. Its competing phases and elements may have used any of our builds. Put on one zero, their energies agreed within 0.13 meV per atom in nine of ten, but about one magnetic run in fifty ended in another state."}, "notes": ["A learned potential took the relaxation's first steps, and DFT finished it. No distortion of lower symmetry was looked for, except any that an order of spins or orbitals brings, so the crystal may be unstable against one.", "The values with spin–orbit coupling rest on a further run, with no atom moved and the spins started along c. All the others leave it out. In our tests on six compounds, our DFT code and VASP differed by 0.01 eV per atom on average in the coupling's effect on the formation energy.", "The hull is built from a list of measured and predicted phases of these elements, in the same method. Most of those were relaxed by a learned potential and then loosely by DFT, which in a few left the potential's cell as it was.", "In our tests the cohesive energies of 22 transition metals missed by 0.4 eV per atom on average, and a compound carries its elements' errors in proportion.", "The states at the Fermi level are averaged over about 0.1 eV.", "The formation energy is relative to fcc Pt, antiferromagnetic δ-Mn (lower in r²SCAN than its usual form) and fcc Al.", "r²SCAN can give a metal moments that are too large, or that the real one lacks, and can choose the wrong order."], "values": {"formation_energy_eV_per_atom": -0.915, "energy_above_hull_meV_per_atom": 20, "cohesive_energy_eV_per_atom": 5.46, "band_gap_eV": 0.0, "states_at_fermi_level_per_eV_per_atom": 0.18, "unenhanced_sommerfeld_coefficient_mJ_per_K2_per_mol_of_atoms": 0.43, "density_g_per_cm3": 13.52, "volume_Å3_per_atom": 14.5, "magnetic_order": "antiferromagnetic", "kind_of_order_is_decided_in_this_method": true, "net_moment_μB_per_formula_unit": 0.0, "formation_energy_with_spin_orbit_eV_per_atom": -0.89, "band_gap_with_spin_orbit_eV": 0.0, "states_at_fermi_level_with_spin_orbit_per_eV_per_atom": 0.19, "dimensions_of_bonding": 3, "is_polar": false, "nearest_neighbours_Å": {"Pt–Al": 2.69, "Pt–Mn": 2.69}, "neighbours": {"Pt": "4 Mn at 2.69 Å, 4 Al at 2.69 Å and 4 Pt at 2.84 Å [cuboctahedron]", "Mn": "8 Pt at 2.69 Å and 4 Al at 2.84 Å [cuboctahedron]", "Al": "8 Pt at 2.69 Å and 4 Mn at 2.84 Å [cuboctahedron]"}, "shortest_distances_of_other_pairs_Å": {"Mn–Mn": 3.59, "Al–Al": 3.59}, "lowest_mixture_of_other_formulas": [{"formula": "PtAl", "space_group": "P2_13", "share_of_atoms": 0.5, "formation_energy_eV_per_atom": -1.11, "structure_is_from": "the Materials Project"}, {"formula": "MnPt", "space_group": "P4/mmm", "share_of_atoms": 0.5, "formation_energy_eV_per_atom": -0.76, "structure_is_from": "the Materials Project"}], "energy_above_that_mixture_meV_per_atom": 20}, "structure": {"cell": {"a": 4.019, "c": 3.591}, "sites": [["Pt", "2e", 0, 0.5, 0.5], ["Mn", "1a", 0, 0, 0], ["Al", "1c", 0.5, 0.5, 0]], "relaxed_in": "r²SCAN", "before_relaxation": {"source": "a calculated one from the Open Quantum Materials Database", "space_group": "P4/mmm", "cell": {"a": 4.023, "c": 3.629}, "sites": [["Pt", "2e", 0, 0.5, 0.5], ["Mn", "1a", 0, 0, 0], ["Al", "1c", 0.5, 0.5, 0]]}}, "notes_on_the_results": {"notes": ["Another structure of this formula, one from the Materials Project in space group Fm-3m, lies 56 meV per atom above the crystal."]}, "run_times": {"relaxation_and_ground_state": ["The learned potential PET-OMat, first guess at the structure, which DFT may not use (4 atoms): 7 s on 4 vCPUs (AMD EPYC).", "Our DFT code, r²SCAN single point, 12 runs (spin-polarised): from 8 s (4 atoms, 504 k-points, light settings) to 28 s (8 atoms, 720 k-points) on 4 vCPUs (Intel Xeon), summing to 3.2 min.", "Our DFT code, r²SCAN single point (16 atoms, 144 k-points, spin-polarised, light settings): 6 s on 16 vCPUs (AMD EPYC).", "Our DFT code, r²SCAN relaxation (4 atoms, 640 k-points, spin-polarised, 4 steps): 21 s on 4 vCPUs (Intel Xeon).", "Our DFT code, r²SCAN relaxation, 3 runs (spin-polarised): from 8 s (8 atoms, 350 k-points, 5 steps) to 17 s (8 atoms, 720 k-points, 4 steps) on 16 vCPUs, summing to 42 s.", "Our DFT code, r²SCAN single point with band energies (8 atoms, 720 k-points, bands at 188 k-points, spin-polarised): 14 s on 16 vCPUs (Intel Xeon).", "Our DFT code, r²SCAN single point with density of states (8 atoms, 200 k-points, 1,600-point k-mesh for the density of states, spin-polarised): 34 s on 16 vCPUs (Intel Xeon).", "Our DFT code, r²SCAN+SOC single point with density of states (8 atoms, 200 k-points, 1,600-point k-mesh for the density of states): 33 s on 16 vCPUs (Intel Xeon).", "Together these used 49 vCPU-minutes."]}}